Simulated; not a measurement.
{"formula": "K2CdSnCl6", "space_group": "R3", "property": "electric field gradients and quadrupole couplings", "method": {"name": "r²SCAN+rVV10", "program": "dft", "known_error": "In our tests on 74 crystals, 83 quadrupole couplings of various elements lay typically 10% from the measured ones, and within 25% four times in five, though small ones can be far off."}, "notes": ["The gradients are for atoms at rest. Vzz is the tensor's principal value of largest size. A coupling is the size of eQVzz/h, for the isotope's tabulated quadrupole moment Q (Stone, IAEA, INDC(NDS)-0833, 2021). A site's number counts its element's sites in the structure's order.", "Spin–orbit coupling is left out, which can move the gradients at and beside Sn. In our tests it moved some heavy elements' by next to nothing, and Bi's in Bi₂Se₃ by over half.", "The remaining notes are on the crystal's structure and ground state.", "The gap of a halide in r²SCAN+rVV10 is typically 25 to 35% too narrow, by our tests."], "structure": {"cell": {"a": 7.456, "c": 18.014}, "sites": [["K", "3a", 0, 0, 0], ["K", "3a", 0, 0, 0.5002], ["Cd", "3a", 0, 0, 0.7273], ["Sn", "3a", 0, 0, 0.2281], ["Cl", "9b", 0.0051, 0.4121, 0.4692], ["Cl", "9b", 0.0863, 0.7304, 0.3059]], "relaxed_in": "r²SCAN+rVV10", "starting_structure": "a calculated one from the Alexandria database"}, "values": {"sites": {"K1": {"Vzz_1e21_V_per_m2": 1.38, "asymmetry": 0.0, "isotope": "39K", "quadrupole_coupling_size_MHz": 2.02, "highest_NQR_line_MHz": 1.01}, "K2": {"Vzz_1e21_V_per_m2": 1.05, "asymmetry": 0.0, "isotope": "39K", "quadrupole_coupling_size_MHz": 1.53, "highest_NQR_line_MHz": 0.765}, "Cd": {"Vzz_1e21_V_per_m2": 1.07, "asymmetry": 0.0}, "Sn": {"Vzz_1e21_V_per_m2": 1.24, "asymmetry": 0.0}, "Cl1": {"Vzz_1e21_V_per_m2": 9.98, "asymmetry": 0.08, "Vzz_axis": "towards a neighbouring Cd", "isotope": "35Cl", "quadrupole_coupling_size_MHz": 19.7, "highest_NQR_line_MHz": 9.87}, "Cl2": {"Vzz_1e21_V_per_m2": 9.53, "asymmetry": 0.08, "Vzz_axis": "at 15° to its shortest bond (to Cd)", "isotope": "35Cl", "quadrupole_coupling_size_MHz": 18.8, "highest_NQR_line_MHz": 9.43}}}, "ground_state": {"method": "r²SCAN+rVV10", "program": "dft", "energy_above_hull_meV_per_atom": 46, "magnetic_order": "none"}, "notes_on_the_results": {"notes": ["By Löwdin's projections, Cl1's p orbital along the axis of Vzz holds 1.77 electrons, and the two across it 1.94 each on average; Cl2's p orbital along the axis of Vzz holds 1.77 electrons, and the two across it 1.94 each on average. These counts move charge from anions to cations, so they compare only between sites with like neighbours, and to about 0.03 electron. In our tests an imbalance of under 0.2 electron followed the gradient poorly."]}, "run_times": {"this_property": ["r²SCAN+rVV10 single point with electric field gradients (10 atoms, 5×5×5 k-mesh): 24 s on 4 vCPUs (AMD EPYC).", "r²SCAN+rVV10 single point (10 atoms, 5×5×5 k-mesh): 43 s on 4 vCPUs (Intel Xeon).", "Together these used 4.5 vCPU-minutes."]}}